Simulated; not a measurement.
{"formula": "RbCrGeSe3", "space_group": "P2_1/m", "property": "magnetic ground state among collinear orders", "method": {"name": "r²SCAN+rVV10", "program": "dft", "known_error": "On insulators without a U in our tests, it told rightly whether a magnet has a net moment or is an antiferromagnet in 124 of 135, missed measured ordered moments by 0.4 μB on average, and gave an order to 9 of 22 that really have none. Its competing phases and elements may have used any of our builds. Put on one zero, their energies agreed within 0.13 meV per atom in nine of ten, but about one magnetic run in fifty ended in another state."}, "notes": ["The moments are spins alone, and a site's is that within a sphere whose radius is about 0.4 of its atom's shortest bond.", "A label such as Se1 counts that element's sites, in the structure's order.", "Without a U, the gap in r²SCAN+rVV10 of a compound with moments on an open d shell can be several times too narrow."], "caution": "Some of these results are doubtful; see the notes after them.", "structure": {"cell": {"a": 8.562, "b": 3.788, "c": 10.445, "beta": 112.24}, "sites": [["Rb", "2e", 0.2192, 0.25, 0.2616], ["Cr", "2e", 0.628, 0.25, 0.1537], ["Ge", "2e", 0.1274, 0.25, 0.5552], ["Se", "2e", 0.1484, 0.25, 0.7939], ["Se", "2e", 0.5862, 0.25, 0.9037], ["Se", "2e", 0.6576, 0.25, 0.4125]], "relaxed_in": "r²SCAN+rVV10", "starting_structure": "a calculated one from the Open Quantum Materials Database"}, "values": {"magnetic_order": "ferromagnetic", "kind_of_order_is_decided_in_this_method": false, "net_moment_μB_per_formula_unit": 3.0, "magnetisation_T": 0.22, "site_moments_μB": {"Cr": 2.92, "Se1": -0.05, "Se2": -0.12}, "list_of_orders": [{"order": "parallel spins", "energy_meV_per_magnetic_atom": 0}, {"order": "spins opposed in none of the Cr–Cr pairs at 3.66 Å, none at 7.85 Å and all at 8.36 Å", "energy_meV_per_magnetic_atom": 0.2}, {"order": "spins opposed in none of the Cr–Cr pairs at 3.66 Å, all at 7.85 Å and all at 8.36 Å", "energy_meV_per_magnetic_atom": 3.4}, {"order": "spins opposed in none of the Cr–Cr pairs at 3.66 Å, all at 7.85 Å and none at 8.36 Å", "energy_meV_per_magnetic_atom": 3.4}, {"order": "spins opposed in all of the Cr–Cr pairs at 3.66 Å, none at 7.85 Å and all at 8.36 Å", "energy_meV_per_magnetic_atom": 33}]}, "ground_state": {"method": "r²SCAN+rVV10", "program": "dft", "energy_above_hull_meV_per_atom": 21}, "notes_on_the_results": {"notes": ["By their coarse meshes of k-points, the list's energies can be several meV off.", "The magnetic order is undecided, since the lowest states are too close to rank with confidence. One of them has opposed spins and no net moment, and the values are for another.", "This is the lowest state found from 11 collinear starts. The list's distances and energies, per Cr, are from rougher runs with fewer k-points, on the structure relaxed from parallel spins. With the full k-points, and relaxed only where that promised a gain, the best other state lies 0.2 meV per Cr higher. The gap depends on the order: in r²SCAN+rVV10 and on the same k-points, another state, with opposed spins and no net moment, has a gap that is 0.08 eV wider. In the rougher runs, an opposed order at +3.4 meV per Cr has a gap in r²SCAN+rVV10 that is 0.24 eV wider than parallel spins'. The list leaves out further states, from +19.2 up."]}}